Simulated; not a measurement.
{"formula": "KInCl3", "space_group": "P-3", "property": "refractive index and optical absorption", "method": {"name": "r²SCAN+rVV10 by independent particles, moved to HSE06's gap, without excitons, local fields, phonons or spin–orbit coupling", "program": "dft", "known_error": "In our tests on 54 crystals with direct gaps over 1.2 eV, it missed the refractive index measured below the gap by 3% on average, while Abbe numbers were about a quarter too high, and absorption near the edge was often only half the measured."}, "notes": ["The onsets share the error of HSE06's gap. In our tests on 31 oxides and halides of Zn, Cd, Ga, In, Ge, Sn or Sb, HSE06's gap was nearly always narrower than the measured one, by 0.55 eV on average.", "Coordinates of k are in the reciprocal axes of the conventional cell.", "The remaining notes are on the crystal's structure and ground state.", "The gap of a halide in r²SCAN+rVV10 is typically 25 to 35% too narrow, by our tests."], "structure": {"cell": {"a": 7.993, "c": 10.461}, "sites": [["K", "2c", 0, 0, 0.2441], ["K", "2d", "1/3", "2/3", 0.3738], ["In", "2d", "1/3", "2/3", -0.0007], ["In", "2d", "1/3", "2/3", 0.7413], ["Cl", "6g", 0.0892, 0.3907, 0.1249], ["Cl", "6g", 0.0958, 0.3842, 0.6196]], "relaxed_in": "r²SCAN+rVV10", "starting_structure": "a calculated one from the Open Quantum Materials Database"}, "values": {"refractive_index_at_long_wavelengths": 1.78, "electronic_permittivity": 3.18, "refractive_index_at_589_nm": 1.83, "refractive_index_at_589_nm_by_polarisation": {"across c": 1.8, "along c": 1.9}, "birefringence_at_long_wavelengths": 0.076, "birefringence_at_589_nm": 0.108, "abbe_number": 22, "onset_of_direct_absorption_at_1_per_μm_eV": 4.05, "onset_above_band_gap_eV": 0.1, "onset_of_direct_absorption_at_10_per_μm_eV": 4.35, "direct_absorption_at_589_nm_per_μm": 0, "efficiency_of_an_ideal_solar_cell_0.5_μm_thick_by_direct_absorption_percent": 0.0}, "ground_state": {"method": "r²SCAN+rVV10", "program": "dft", "energy_above_hull_meV_per_atom": 0, "magnetic_order": "none"}, "notes_on_the_results": {"notes": ["Every transition is moved up by 0.62 eV, which makes the least direct gap 4.03 eV, as in HSE06. The band gap in HSE06 is 3.95 eV, and without phonons nothing is absorbed between the two.", "The transition across r²SCAN+rVV10's least direct gap, at a point near k = (0, 0, 0.42), is weak: its Kane energy 2|p|²/m is 0.63 eV, as a mean over polarisations (0.00 across c and 1.9 along c). The first transition at that point whose mean Kane energy is 1 eV or more lies 0.09 eV higher.", "Some polarisation reaches 1 per μm at 4.03 eV, and at 4.38 eV all of them do, a spread of 0.35 eV. By axis, it is first reached at 4.38 eV across c and 4.03 eV along c.", "Up to 11 eV, the mean ε₂, smoothed by 0.1 eV, has peaks of 3.8 at 4.6 eV, 3.1 at 6.4 eV, 2.8 at 7.2 eV and 3.9 at 10.2 eV."]}, "run_times": {"this_property": ["HSE06 single point with band energies (20 atoms, 12 k-points, bands at 3 k-points): 46 s on 16 vCPUs (Intel Xeon).", "r²SCAN+rVV10 single point with independent-particle optics (20 atoms, 36 k-points, 188 bands, k·p interpolation between the k-points): 2.2 min on 4 vCPUs (Intel Xeon).", "r²SCAN+rVV10 single point with independent-particle optics (20 atoms, 36 k-points, 1 k-point for the optics, 44 empty bands): 24 s on 16 vCPUs (Intel Xeon).", "Together these used 27 vCPU-minutes."]}}